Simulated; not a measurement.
{"formula": "CsH2", "space_group": "C2/m", "property": "refractive index and optical absorption", "method": {"name": "r²SCAN by independent particles, moved to HSE06's gap, without excitons, local fields, phonons or spin–orbit coupling", "program": "dft", "known_error": "In our tests on 54 crystals with direct gaps over 1.2 eV, it missed the refractive index measured below the gap by 3% on average, while Abbe numbers were about a quarter too high, and absorption near the edge was often only half the measured."}, "notes": ["The onsets share the error of HSE06's gap. In our tests on 150 semiconductors to which it gave 1 to 4 eV, HSE06 missed the measured gap by 0.3 eV on average, and was up to about 1 eV too narrow in ionic ones.", "Coordinates of k are in the reciprocal axes of the conventional cell.", "The remaining notes are on the crystal's structure and ground state.", "The gap in r²SCAN is typically 20 to 30% too narrow, by our tests."], "structure": {"cell": {"a": 8.606, "b": 5.699, "c": 6.342, "beta": 93.22}, "sites": [["Cs", "4i", 0.1689, 0, 0.2523], ["H", "4i", 0.191, 0, 0.7535], ["H", "4i", 0.4638, 0, 0.9637]], "relaxed_in": "r²SCAN", "starting_structure": "a calculated one from the Alexandria database"}, "values": {"refractive_index_at_long_wavelengths": 1.62, "electronic_permittivity": 2.62, "refractive_index_at_589_nm": 1.67, "refractive_index_at_589_nm_by_polarisation": {"at 25° from c": 1.65, "along b": 1.65, "at 28° from a": 1.71}, "birefringence_at_long_wavelengths": 0.048, "birefringence_at_589_nm": 0.06, "abbe_number": 15, "onset_of_direct_absorption_at_1_per_μm_eV": 3.59, "onset_above_band_gap_eV": 0.07, "onset_of_direct_absorption_at_10_per_μm_eV": 3.89, "direct_absorption_at_589_nm_per_μm": 0, "efficiency_of_an_ideal_solar_cell_0.5_μm_thick_by_direct_absorption_percent": 0.9}, "ground_state": {"method": "r²SCAN", "program": "dft", "energy_above_hull_meV_per_atom": 16, "magnetic_order": "none"}, "notes_on_the_results": {"notes": ["Every transition is moved up by 0.62 eV, which makes the least direct gap 3.59 eV, as in HSE06. The band gap in HSE06 is 3.53 eV, and without phonons nothing is absorbed between the two.", "The transition across r²SCAN's least direct gap, at the zone-boundary point k = (0.5, 0.5, −0.5), is weak: its Kane energy 2|p|²/m is 0.70 eV, as a mean over polarisations. The first transition at that point whose mean Kane energy is 1 eV or more lies 1.54 eV higher.", "Some polarisation reaches 1 per μm at 3.59 eV, and at 3.75 eV all of them do, a spread of 0.16 eV. The first polarisation lies at 37° from a and the last at 32° from c, 82° apart.", "Up to 11 eV, the mean ε₂, smoothed by 0.1 eV, has 6 peaks, of which the lowest in energy and the most prominent are 1.4 at 4.0 eV, 2.2 at 5.5 eV, 2.4 at 6.4 eV and 1.8 at 7.2 eV."]}, "run_times": {"this_property": ["HSE06 single point with band energies (6 atoms, 75 k-points, bands at 6 k-points): 8 s on 16 vCPUs (Intel Xeon).", "r²SCAN single point with independent-particle optics (6 atoms, 128 k-points, 64-point k-mesh for the optics, 40 bands, k·p interpolation between the k-points): 24 s on 4 vCPUs (Intel Xeon).", "r²SCAN single point with independent-particle optics (6 atoms, 128 k-points, 1 k-point for the optics, 13 empty bands): 8 s on 4 vCPUs (Intel Xeon).", "Together these used 4.3 vCPU-minutes."]}}